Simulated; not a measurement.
{"formula": "PuPd2GeSi", "space_group": "I4mm", "property": "plasma frequency and Fermi velocity", "method": {"name": "r²SCAN", "program": "The DFT code and BoltzTraP2 26.3.1", "known_error": "In our tests on 28 metals, its plasma frequencies missed the measured ones by 13% in the median and were mostly too high, most of all in the magnets Fe and FeSn, at 1.7 and 2.6 times the measured."}, "notes": ["BoltzTraP2 interpolated the bands from 845 irreducible k-points. The sums over the Fermi surface are at 300 K, without spin–orbit coupling, averaged over magnetic domains. The plasma frequency is Drude's, unscreened. All electrons are taken to have one mean free path λ, which isn't calculated. Correlations that make electrons heavier are left out.", "In reality an actinide's 5f bands are much changed by spin–orbit coupling and by correlation, which are left out, so these figures are only a rough guide wherever those bands reach the Fermi level.", "These are the figures of the magnetic order that is given, and can change much with that order.", "The remaining notes are on the crystal's structure and ground state.", "A partly filled 5f shell has several states in r²SCAN, and a calculation can end in one that is up to 0.1 eV per atom above the lowest, with another gap and another ranking of the magnetic orders. In our tests, r²SCAN's volumes for metals with moments on plutonium ran from 6% too small to 10% too large.", "The ground state's moments on plutonium are the spins alone, without the orbital moments that spin–orbit coupling brings. The real moments on plutonium, and their order, may be quite different, and in many such metals they vanish.", "DFT can miss strong correlation in the 5f bands of plutonium, so the real states at the Fermi level may be quite different.", "r²SCAN can give a metal moments that are too large, or that the real one lacks, and can choose the wrong order."], "caution": "The crystal's structure or ground state is in some doubt; see the notes after the results.", "structure": {"cell": {"a": 4.201, "c": 10.155}, "sites": [["Pu", "2a", 0, 0, 0], ["Pd", "4b", 0, 0.5, 0.2445], ["Ge", "2a", 0, 0, 0.3866], ["Si", "2a", 0, 0, 0.6218]], "relaxed_in": "r²SCAN", "starting_structure": "a guess, made by putting other elements into another crystal's structure, and relaxing or resizing it with learned potentials"}, "values": {"plasma_frequency_eV": 3.03, "rms_fermi_velocity_1e5_m_per_s": 2.76, "resistivity_times_mean_free_path_1e-16_ohm_m2": 16.3, "lowest_plasma_frequency_eV": 2.85, "highest_plasma_frequency_eV": 3.12, "resistivity_times_mean_free_path_along_best_axis_1e-16_ohm_m2": 16.2, "resistivity_times_mean_free_path_along_worst_axis_1e-16_ohm_m2": 16.3}, "ground_state": {"method": "r²SCAN", "program": "dft", "energy_above_hull_meV_per_atom": 0, "magnetic_order": "antiferromagnetic"}, "notes_on_the_results": {"notes": ["The plasma frequency is 3.12 eV in the ab plane and 2.85 along c, with a root mean square of 3.03. On their own k-mesh, these sums have 0.83 states per eV and atom at the Fermi level.", "The resistivity times λ is 16.3 × 10⁻¹⁶ Ω m² in the ab plane and 16.2 along c, with a harmonic mean of 16.3.", "The remaining notes are on the crystal's structure and ground state.", "In its magnetic order, a distortion strains the crystal by up to 0.4% and shifts atoms by up to 0.03 Å, which is averaged out in the structure that is given."]}, "run_times": {"this_property": ["r²SCAN single point with band energies, 6 runs (10 atoms, 480 k-points, spin-polarised): from 3.0 min (bands at 134 k-points) to 5.4 min (bands at 320 k-points) on 16 vCPUs (Intel Xeon), summing to 28 min.", "BoltzTraP2, band interpolation and Boltzmann transport, 3 runs (10 atoms): from 5 s (20 bands, 134 irreducible k-points) to 7 s (20 bands, 845 irreducible k-points) on 4 vCPUs (AMD EPYC), summing to 17 s.", "Together these used 7.5 vCPU-hours."]}}